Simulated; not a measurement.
{"formula": "ScRu2Si", "space_group": "Cmcm", "property": "plasma frequency and Fermi velocity", "method": {"name": "r²SCAN", "program": "The DFT code and BoltzTraP2 26.3.1", "known_error": "In our tests on 28 metals, its plasma frequencies missed the measured ones by 13% in the median and were mostly too high, most of all in the magnets Fe and FeSn, at 1.7 and 2.6 times the measured."}, "notes": ["BoltzTraP2 interpolated the bands from 308 irreducible k-points. The sums over the Fermi surface are at 300 K, without spin–orbit coupling. The plasma frequency is Drude's, unscreened. All electrons are taken to have one mean free path λ, which isn't calculated. Correlations that make electrons heavier are left out."], "values": {"plasma_frequency_eV": 4.22, "rms_fermi_velocity_1e5_m_per_s": 4.74, "resistivity_times_mean_free_path_1e-16_ohm_m2": 13.8, "lowest_plasma_frequency_eV": 2.34, "highest_plasma_frequency_eV": 6.38, "resistivity_times_mean_free_path_along_best_axis_1e-16_ohm_m2": 6.62, "resistivity_times_mean_free_path_along_worst_axis_1e-16_ohm_m2": 32.4}, "structure": {"cell": {"a": 3.095, "b": 10.476, "c": 7.304}, "sites": [["Sc", "4c", 0, 0.0354, 0.25], ["Ru", "8f", 0, 0.3585, 0.0339], ["Si", "4c", 0, 0.7654, 0.25]], "relaxed_in": "r²SCAN", "starting_structure": "a calculated one from the Alexandria database"}, "ground_state": {"method": "r²SCAN", "program": "dft", "energy_above_hull_meV_per_atom": 42, "magnetic_order": "none"}, "notes_on_the_results": {"notes": ["The plasma frequency is 6.38 eV along c, 2.67 along a and 2.34 along b, with a root mean square of 4.22. On their own k-mesh, these sums have 0.45 states per eV and atom at the Fermi level.", "The resistivity times λ is 6.62 × 10⁻¹⁶ Ω m² along c, 28.6 along a and 32.4 along b, with a harmonic mean of 13.8."]}, "run_times": {"this_property": ["r²SCAN single point with band energies (8 atoms, 432 k-points, bands at 120 k-points): 26 s on 4 vCPUs (Intel Xeon).", "r²SCAN single point with band energies, 2 runs (8 atoms, 432 k-points): 15 s (bands at 320 k-points) and 18 s (bands at 308 k-points) on 16 vCPUs (Intel Xeon).", "BoltzTraP2, band interpolation and Boltzmann transport, 2 runs (8 atoms, 6 bands): 4 s (120 irreducible k-points) and 4 s (308 irreducible k-points) on 4 vCPUs (AMD EPYC).", "Together these used 11 vCPU-minutes."]}}